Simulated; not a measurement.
{"formula": "Cu2PdSi", "space_group": "Cmcm", "property": "orbital make-up of the electronic states", "method": {"name": "r²SCAN, with Löwdin's projections of the states", "program": "our DFT code", "known_error": "In our tests on 61 crystals, our DFT code and VASP agreed within 0.05 eV on a centre and 1 point on a share nine times in ten, but another choice of orbitals often changes a share by 10 to 60% of itself, and typically moves a centre by 0.1 eV, or by 0.3 for an early metal's d and 0.7 for a metal's p."}, "notes": ["Our DFT code projects the states on free atoms' orbitals, made orthogonal by Löwdin's method, and our own script averages over energy, so counts and shares are approximate.", "A shell's centre is the mean energy of the middle 80% of its filled states, over all its element's atoms, and its marks are the means around their 10% and 90% points. Its count includes its share of the bonds, so a formally empty shell has one too.", "Energies are from the Fermi level, and states are counted down to −12 eV, or −17 for Si 3p. A shell may have gaps between its marks, so its centre is a mean and needn't be a level. Weight in a distant band can pull a mark far out, and the centre too.", "Densities of states are of both spins, and are converged to about 5%, except beside narrow peaks and in dips. Those at the Fermi level are averaged over about 0.1 eV, so beside a steep edge they take in its tail.", "The rest of the states lies in shells that aren't named, such as most elements' outer s, or in no orbital, as between the atoms. Most metals' empty p shells aren't projected on, so their neighbours' counts and shares take in part of that weight."], "structure": {"cell": {"a": 2.96, "b": 8.924, "c": 7.711}, "sites": [["Cu", "8f", 0, 0.1369, 0.03], ["Pd", "4c", 0, 0.4606, 0.25], ["Si", "4c", 0, 0.7398, 0.25]], "relaxed_in": "r²SCAN", "starting_structure": "a calculated one from the Alexandria database"}, "values": {"filled_shells": {"Cu 3d": {"electrons_per_atom": 9.7, "centre_eV": -3.58, "lower_mark_eV": -5.1, "upper_mark_eV": -2.3}, "Pd 4d": {"electrons_per_atom": 9.4, "centre_eV": -3.84, "lower_mark_eV": -6.0, "upper_mark_eV": -2.0}, "Si 3p": {"electrons_per_atom": 3.2, "centre_eV": -4.78, "lower_mark_eV": -7.8, "upper_mark_eV": -0.9}}, "states_at_the_fermi_level_per_eV_per_atom": 0.26, "mean_states_per_eV_per_atom_in_ranges_from_the_fermi_level": {"−1.5 to 0 eV": 0.33, "−0.3 to 0 eV": 0.22, "0 to 0.3 eV": 0.28, "0 to 1.5 eV": 0.28}, "shares_at_the_fermi_level_percent": {"Si 3p": 34, "Cu 3d": 18, "Pd 4d": 17, "the rest": 31}, "states_at_the_fermi_level_per_eV_per_atom_of_its_element": {"Cu 3d": 0.09, "Pd 4d": 0.18, "Si 3p": 0.34}}, "ground_state": {"method": "r²SCAN", "program": "our DFT code", "energy_above_hull_meV_per_atom": 74, "magnetic_order": "none"}, "notes_on_the_results": {"notes": ["Within 1.5 eV of the Fermi level the density of states, per eV and atom and averaged over about 0.1 eV, is highest (0.50) at −1.45 eV. Within 1.5 eV of the Fermi level it is lowest (0.18) at +1.45 eV."]}, "run_times": {"this_property": ["Our DFT code, r²SCAN single point with density of states (8 atoms, 845 k-points, 4,761-point k-mesh for the density of states): 29 s on 16 vCPUs (AMD EPYC)."]}}